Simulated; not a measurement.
{"formula": "Sr3Cu2Sc2O5S2", "space_group": "I4/mmm", "property": "relaxed structure and ground state", "method": {"name": "rVV10", "program": "VASP 6.6.1", "in_general": "The crystal is relaxed with density functional theory in VASP, a plane-wave PAW code, using rVV10, a nonlocal van der Waals functional, with spin. DFT starts from a learned potential's guess (PET-MAD or PET-OMat) where that lies near the starting structure, and from the starting structure too where the guess goes far. A few collinear magnetic orders are tried wherever a moment survives, and the relaxation keeps the starting symmetry unless such an order lowers it. All this is at 0 K, for perfectly ordered crystals, without zero-point energy, spin–orbit coupling or a Hubbard U. VASP gives the energies, forces and stresses, and our own optimiser moves the atoms and the cell, with the stress corrected for the finite cutoff."}, "values": {"volume_Å3_per_atom": 15.75, "density_g_per_cm3": 4.7, "formation_energy_eV_per_atom": -2.572, "band_gap_eV": 1.58, "least_direct_gap_eV": 1.58, "magnetic_order": "none"}, "structure": {"cell": {"a": 4.105, "c": 26.165}, "sites": [["Sr", "2a", 0, 0, 0], ["Sr", "4e", 0, 0, 0.1444], ["Cu", "4d", 0, 0.5, 0.25], ["Sc", "4e", 0, 0, 0.4238], ["O", "2b", 0, 0, 0.5], ["O", "8g", 0, 0.5, 0.0864], ["S", "4e", 0, 0, 0.3022]], "relaxed_in": "rVV10", "starting_structure": "a measured one from the Crystallography Open Database", "before_relaxation": {"space_group": "I4/mmm", "cell": {"a": 4.076, "c": 25.985}, "sites": [["Sr", "2a", 0, 0, 0], ["Sr", "4e", 0, 0, 0.1431], ["Cu", "4d", 0, 0.5, 0.25], ["Sc", "4e", 0, 0, 0.427], ["O", "2b", 0, 0, 0.5], ["O", "8g", 0, 0.5, 0.087], ["S", "4e", 0, 0, 0.305]]}}, "measured": ["Measured at an unlisted temperature: a = 4.076 Å and c = 25.985 Å (Otzschi et al., Journal of Low Temperature Physics 117, 729, 1999; COD 1521707). The relaxed volume is 2.1% larger. In the measured cell, the relaxed fractional coordinates put every atom within 0.09 Å of its measured place."], "notes_on_the_results": {"notes": ["Relaxed Sr₃Cu₂Sc₂O₅S₂: space group I4/mmm, 14 atoms in the primitive cell, 15.75 Å³ per atom, 4.70 g/cm³", "Neighbours: Sr1 has 12 O (4 at 2.90 and 8 at 3.05 Å) [SrO₁₂ cuboctahedron]. Sr2 has 4 O at 2.55 Å and 4 S at 3.22 Å. Cu has 4 S at 2.46 Å and 4 Cu at 2.90 Å [CuS₄ tetrahedron]. Sc has 5 O (1 at 1.99 and 4 at 2.07 Å) and 1 S at 3.18 Å. O1 has 2 Sc at 1.99 Å (180° apart) and 4 Sr at 2.90 Å. O2 has 2 Sc at 2.07 Å (165° apart) and 4 Sr (2 at 2.55 and 2 at 3.05 Å). S has 4 Cu at 2.46 Å, 1 Sc at 3.18 Å and 4 Sr at 3.22 Å. The shortest Sr–Sc distance is 3.41 Å, Sr–Cu 3.44 Å, Sr–Sr 3.78 Å and Sc–Sc 3.99 Å.", "Formation energy: −2.572 eV per atom, from fcc Sr (space group Fm-3m), fcc Cu (space group Fm-3m), hcp Sc (space group P6_3/mmc), O₂ molecules and orthorhombic S₈ (space group Fddd).", "Magnetism: no moments survive from a start with parallel spins.", "Band gap (rVV10): 1.58 eV, direct, at Γ."]}, "run_times": {"this_calculation": ["VASP, rVV10 single point, 2 runs (14 atoms): 51 s (25 k-points, spin-polarised, light settings) and 1.8 min (100 k-points) on 16 vCPUs (Intel Xeon).", "The learned potential PET-OMat, finite-difference Hessian to precondition DFT's relaxation (14 atoms): 8 s on 4 vCPUs (Intel Xeon).", "VASP, rVV10 relaxation (14 atoms, 25 k-points, 3 steps): 3.0 min on 16 vCPUs (Intel Xeon).", "VASP, rVV10 single point with band energies (14 atoms, 49 k-points, bands at 47 k-points): 2.4 min on 16 vCPUs (AMD EPYC).", "Together these used 2.1 vCPU-hours."]}}